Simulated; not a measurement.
{"formula": "Ba2IrO5", "space_group": "Pnma", "property": "surface energy and band edges", "of": {"face": "(1 0 0)", "termination": "Ba (out of BaIr), with 2 O at 0.12 Å, O at 0.32 Å, Ir (out of BaIr) at 1.22 Å and BaO at 2.32 Å beneath it as cut"}, "method": {"name": "r²SCAN on a slab, with HSE06 for the band edges that are marked so", "program": "dft", "known_error": "Magnets with a gap are untested, and on ten faces of other crystals ionisation energies were on average 0.8 eV too low in r²SCAN and 0.4 eV off in HSE06, and up to 1.7 and 1.1 too low."}, "notes": ["The slab was started in the crystal's magnetic order, and no other was tried at the face.", "The band edges are the crystal's own, and leave out the face's states in the gap.", "The moments are sizes, for each element's outermost atoms, however deep those lie. Each is within a sphere whose radius is about 0.4 of its atom's shortest bond, so a change in that bond at the face changes the value by that alone.", "The cut isn't flat, but goes round some atoms.", "The cut breaks 27.4 Ba–O (2.70 to 3.35 Å) bonds per nm², for the two new faces together.", "The slab's atoms weren't shaken in DFT, so any distortion that orders the orbitals at the face may have been missed. In our tests with a U on six faces whose ions have a choice of orbitals, shaking lowered two surface energies, by 12 and 23%.", "The slab is bare and stoichiometric. A learned potential (PET-OMat) chose its cut and starting positions, from which r²SCAN relaxed it, with its middle held. A reconstruction may have been missed.", "The remaining notes are on the crystal's structure and ground state.", "With spin–orbit coupling a gap in r²SCAN is usually too narrow, so it needn't be nearer the real one than the gap without.", "The magnetic orders were compared without spin–orbit coupling, which is strong on Ir, and can change which is lowest.", "r²SCAN can choose the wrong magnetic order, or give one to a crystal that really has none."], "caution": "The crystal's structure or ground state is in some doubt; see the notes after the results.", "values": {"surface_energy_J_per_m2": 0.68, "ionisation_energy_eV": 4.55, "electron_affinity_eV": 3.71, "ionisation_energy_hse06_eV": 5.61, "electron_affinity_hse06_eV": 3.6, "gap_at_face_eV": 0.33, "filled_surface_states_above_valence_top_eV": 0.51, "tensile_surface_stress_averaged_over_directions_N_per_m": 0.7, "outer_atoms_move_out_from_slab_middle_A": {"Ba": -0.15}, "moment_within_spheres_of_topmost_atoms_μB": {"Ir": 0.94}, "their_moment_within_spheres_in_the_crystal_μB": {"Ir": 1.02}}, "structure": {"cell": {"a": 7.348, "b": 5.684, "c": 11.553}, "sites": [["Ba", "4c", 0.0165, 0.25, 0.2128], ["Ba", "4c", 0.3358, 0.25, 0.9202], ["Ir", "4c", 0.3307, 0.25, 0.5637], ["O", "4a", 0, 0, 0], ["O", "4c", 0.2077, 0.25, 0.4127], ["O", "4c", 0.4752, 0.25, 0.6985], ["O", "8d", 0.1803, 0.0092, 0.6182]], "relaxed_in": "r²SCAN", "starting_structure": "a calculated one from the Alexandria database", "slab": {"atoms": 96, "thickness_A": 22.0, "surface_cell": {"a": 5.68, "b": 11.55, "gamma": 90.0}}}, "ground_state": {"method": "r²SCAN", "program": "dft", "energy_above_hull_meV_per_atom": 0, "magnetic_order": "antiferromagnetic"}, "notes_on_the_results": {"notes": ["The values leave out spin–orbit coupling, which takes the crystal's gap from 0.84 to 0.63 eV, and can move both band edges.", "The remaining notes are on the crystal's structure and ground state.", "The ground state's band edges weren't searched for again with spin–orbit coupling, so its gap with that may be too wide.", "Without a U, the gap in r²SCAN of a compound with moments on an open d shell can be several times too narrow."]}, "run_times": {"this_property": ["The learned potential PET-OMat, first guess at the structure, which DFT may not use (32 atoms): 8 s on 4 vCPUs (AMD EPYC).", "The learned potential PET-OMat, screening and relaxations of candidate slabs, 4 runs: from 2.6 min (at most 96 atoms, 1 face) to 7.8 min (at most 96 atoms, 11 faces) on 16 vCPUs, summing to 18 min.", "r²SCAN relaxation in a fixed cell (32 atoms, 12 k-points, spin-polarised, cell with vacuum, 5 steps): 3.1 min on 4 vCPUs (AMD EPYC).", "r²SCAN relaxation in a fixed cell, 7 runs (spin-polarised, cell with vacuum): from 1.9 min (64 atoms, 12 k-points, 5 steps) to 4.8 min (96 atoms, 8 k-points, 6 steps) on 16 vCPUs (AMD EPYC), summing to 24 min.", "r²SCAN single point, 4 runs (32 atoms, spin-polarised): from 68 s (9 k-points, cell with vacuum) to 2.4 min (90 k-points) on 4 vCPUs, summing to 6.5 min.", "r²SCAN single point, 11 runs (spin-polarised): from 23 s (32 atoms, 75 k-points) to 5.5 min (96 atoms, 15 k-points, cell with vacuum) on 16 vCPUs, summing to 25 min.", "r²SCAN single point with band energies, 5 runs (spin-polarised): from 41 s (32 atoms, 60 k-points, bands at 1 k-point) to 9.7 min (96 atoms, 15 k-points, bands at 22 k-points, cell with vacuum) on 16 vCPUs (AMD EPYC), summing to 28 min.", "r²SCAN single point with band energies (32 atoms, 18 k-points, bands at 1 k-point, spin-polarised): 38 s on 4 vCPUs (AMD EPYC).", "HSE06 single point with band energies (32 atoms, 18 k-points, bands at 5 k-points, spin-polarised): 2.1 min on 16 vCPUs (AMD EPYC).", "HSE06 single point (32 atoms, 9 k-points, spin-polarised, cell with vacuum): 28 min on 16 vCPUs (AMD EPYC).", "HSE06 single point, 3 runs (64 atoms, 6 k-points, spin-polarised, cell with vacuum): 57 to 87 min each on 32 vCPUs (AMD EPYC), summing to 3.7 h.", "Together these used 152 vCPU-hours.", "These runs were for 4 cuts of its faces together."]}}